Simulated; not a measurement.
{"formula": "CdGeP2", "space_group": "I-42d", "property": "vacancy", "of": {"defect": "Ge vacancy", "ends_as": "P on Ge's site beside a vacancy of P", "charge": 0}, "method": {"name": "r²SCAN supercell, relaxed in a fixed cell", "program": "dft", "known_error": "In 25 pure metals the vacancy's energy was 0.3 eV from the measured one on average and up to 1.1 eV off, and five vacancies other than O's in compounds with a gap were 0.2 to 1.1 eV too low; no alloy or metallic compound was checked, and of magnetic compounds only two oxides, whose O vacancies were 0.3 and 0.9 eV too high."}, "notes": ["It is in a supercell of 64 atoms that repeats every 11.5 Å.", "In the compound the chemical potential of Ge is at most its element's, and wherever it is lower, the vacancy costs less by as much.", "Only the neutral defect was calculated, though in a crystal with a gap a charged one may cost less.", "The remaining notes are on the crystal's structure and ground state.", "The gap in r²SCAN is typically 20 to 30% too narrow, by our tests."], "caution": "Some of these results are doubtful; see the notes after them.", "structure": {"cell": {"a": 5.762, "c": 10.826}, "sites": [["Cd", "4a", 0, 0, 0], ["Ge", "4b", 0, 0, 0.5], ["P", "8d", 0.2836, 0.25, 0.125]], "relaxed_in": "r²SCAN", "starting_structure": "a measured one from the Crystallography Open Database"}, "values": {"formation_energy_with_its_atom_put_in_its_element_eV": 1.83, "element_as": "Ge (space group Fd-3m)", "change_of_net_moment_muB": 0.0}, "ground_state": {"method": "r²SCAN", "program": "dft", "energy_above_hull_meV_per_atom": 0, "magnetic_order": "none"}, "notes_on_the_results": {"notes": ["With no atom moved, it would take 4.94 eV in a run without spin, and perhaps far less with spin.", "Relaxing moves the nearest atoms: 4 P by 0.02 to 2.21 Å inwards. One P atom moves into the empty site and leaves its own, so the defect is an antisite beside a vacancy of P. The distances that shorten by 0.4 Å or more, to under 3.6 Å, are 3 P–P from 3.82 to 2.24 Å.", "The crystal's gap in r²SCAN is 1.25 eV, and the vacancy leaves no level deep in it, and no free electrons or holes.", "A learned potential (PET-OMat) gave DFT its first guess. It also pushed the atoms around this vacancy to look for other minima, and the lowest that it reached in that way led DFT to the form that counts. Such a search can miss a still lower one. Four further starting structures for DFT had a new bond or two between the vacancy's anions. Those gave no clearly lower form. Also relaxed: the same site from a starting structure with bonded anions, 1.43 eV higher (its largest move is P's 1.73 Å, its shortest new contact is P–P at 2.22 Å and its highest filled level lies about 0.4 eV above the valence band); the same site from a starting structure with bonded anions, 1.64 eV higher (its largest move is P's 1.56 Å and its shortest new contact is P–P at 2.22 Å); the same site from the undistorted crystal, 1.71 eV higher (its largest move is P's 0.77 Å and its shortest new contact is P–P at 2.28 Å)."]}, "run_times": {"this_property": ["The learned potential PET-OMat, relaxations of a supercell with a vacancy (63 atoms, 1 defect position): 67 s on 16 vCPUs (Intel Xeon).", "r²SCAN relaxation in a fixed cell, 9 runs (9 k-points): from 46 s (63 atoms, 7 steps) to 2.2 min (63 atoms, 12 steps) on 16 vCPUs (AMD EPYC), summing to 14 min.", "r²SCAN single point, 16 runs (63 atoms): from 24 s (9 k-points) to 95 s (9 k-points, spin-polarised) on 16 vCPUs (AMD EPYC), summing to 16 min.", "r²SCAN single point, 2 runs (8 atoms): 5 s (72 k-points) and 10 s (128 k-points) on 4 vCPUs (AMD EPYC).", "Together these used 8.3 vCPU-hours.", "Its runs, timed or not, include those on the perfect crystal, but not any shared ones behind its element's energy."]}}